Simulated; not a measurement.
{"formula": "CuNb2O6", "space_group": "P2_1/c", "property": "a calculation that gave no result", "of": {"calculation": "the dielectric response"}, "method": {"name": "the dielectric response, for the crystal as relaxed in r²SCAN", "program": "dft"}, "notes": ["Perturbation theory here doesn't take r²SCAN with spin. So this calculation moves atoms for the vibrations and the Born charges, and takes the electronic permittivity from HSE06, or failing that from PBEsol. It also repeats the whole in PBEsol, for comparison.", "The remaining notes are on the crystal's structure and ground state.", "r²SCAN can choose the wrong magnetic order, or give one to a crystal that really has none."], "caution": "The crystal's structure or ground state is in some doubt; see the notes after the results.", "structure": {"cell": {"a": 4.999, "b": 14.221, "c": 5.786, "beta": 92.35}, "sites": [["Cu", "4e", 0.2497, 0.0023, 0.1537], ["Nb", "4e", 0.2372, 0.6584, 0.2084], ["Nb", "4e", 0.2707, 0.1623, 0.6517], ["O", "4e", 0.0511, 0.5987, 0.9321], ["O", "4e", 0.073, 0.5773, 0.4068], ["O", "4e", 0.0978, 0.246, 0.3452], ["O", "4e", 0.4012, 0.7449, 0.9133], ["O", "4e", 0.4443, 0.0789, 0.8397], ["O", "4e", 0.4363, 0.0967, 0.3562]], "relaxed_in": "r²SCAN", "starting_structure": "a measured one from the Crystallography Open Database"}, "ground_state": {"method": "r²SCAN", "program": "dft", "energy_above_hull_meV_per_atom": 2, "magnetic_order": "antiferromagnetic"}, "notes_on_the_results": {"notes": ["It was stopped before it finished.", "The remaining notes are on the crystal's structure and ground state.", "Without a U, the gap in r²SCAN of a compound with moments on an open d shell can be several times too narrow."]}, "run_times": {"this_calculation": ["r²SCAN finite-difference Γ-point phonons with their ground state, unfinished (72 atoms, 36 k-points, spin-polarised): 9.6 h on 16 vCPUs (AMD EPYC)."]}}